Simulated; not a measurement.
{"formula": "Cs2BaP2O7", "space_group": "P2_1/c", "property": "refractive index and optical absorption", "method": {"name": "r²SCAN by independent particles, moved to HSE06's gap, without excitons, local fields, phonons or spin–orbit coupling", "program": "dft", "known_error": "In our tests on 54 crystals with direct gaps over 1.2 eV, it missed the refractive index measured below the gap by 3% on average, while Abbe numbers were about a quarter too high, and absorption near the edge was often only half the measured."}, "notes": ["The onsets share the error of HSE06's gap. In our tests on 19 crystals other than halides to which it gave over 6 eV, HSE06 missed the measured gap, mostly an edge of absorption, by 0.65 eV on average, and was usually too narrow.", "The remaining notes are on the crystal's structure and ground state.", "The gap in r²SCAN is typically 20 to 30% too narrow, by our tests."], "structure": {"cell": {"a": 10.812, "b": 6.219, "c": 15.263, "beta": 118.6}, "sites": [["Cs", "4e", 0.0142, 0.2386, 0.146], ["Cs", "4e", 0.4625, 0.2227, 0.3233], ["Ba", "4e", 0.264, 0.2403, 0.5104], ["P", "4e", 0.1753, 0.7448, 0.1405], ["P", "4e", 0.3198, 0.7211, 0.3634], ["O", "4e", 0.0153, 0.7337, 0.0808], ["O", "4e", 0.2023, 0.6941, 0.7529], ["O", "4e", 0.2373, 0.5665, 0.6112], ["O", "4e", 0.2468, 0.5313, 0.1452], ["O", "4e", 0.2689, 0.4998, 0.3751], ["O", "4e", 0.3099, 0.6098, 0.9317], ["O", "4e", 0.4614, 0.7166, 0.3648]], "relaxed_in": "r²SCAN", "starting_structure": "a measured one from the Crystallography Open Database"}, "values": {"refractive_index_at_long_wavelengths": 1.62, "electronic_permittivity": 2.62, "refractive_index_at_589_nm": 1.63, "refractive_index_at_589_nm_by_polarisation": {"perpendicular to the ab plane": 1.61, "along b": 1.64, "along a": 1.64}, "birefringence_at_long_wavelengths": 0.025, "birefringence_at_589_nm": 0.027, "abbe_number": 68, "onset_of_direct_absorption_at_1_per_μm_eV": 7.36, "onset_above_band_gap_eV": 0.89, "onset_of_direct_absorption_at_10_per_μm_eV": 7.9, "direct_absorption_at_589_nm_per_μm": 0, "efficiency_of_an_ideal_solar_cell_0.5_μm_thick_by_direct_absorption_percent": 0.0}, "ground_state": {"method": "r²SCAN", "program": "dft", "energy_above_hull_meV_per_atom": 0, "magnetic_order": "none"}, "notes_on_the_results": {"notes": ["Every transition is moved up by 1.01 eV, which makes the least direct gap 6.47 eV, as in HSE06. That is also its band gap.", "The transition across r²SCAN's least direct gap, at Γ, is forbidden or nearly so: its Kane energy 2|p|²/m is under 0.01 eV. The first transition at that point whose mean Kane energy is 1 eV or more lies 1.25 eV higher.", "Direct absorption that is under 1 per μm, but can still matter in a thick piece, begins at the least direct gap of 6.47 eV.", "Some polarisation reaches 1 per μm at 7.20 eV, and at 7.65 eV all of them do, a spread of 0.45 eV. The first polarisation lies at 6° from a and the last perpendicular to the ab plane, 84° apart.", "Up to 13 eV, the mean ε₂, smoothed by 0.1 eV, has a peak of 2.4 at 10.4 eV."]}, "run_times": {"this_property": ["HSE06 single point with band energies (48 atoms, 9 k-points, bands at 7 k-points): 44 s on 32 vCPUs (AMD EPYC).", "r²SCAN single point with independent-particle optics (48 atoms, 18 k-points, 355 bands, k·p interpolation between the k-points): 67 s on 16 vCPUs (AMD EPYC).", "r²SCAN single point with independent-particle optics (48 atoms, 18 k-points, 1 k-point for the optics, 124 empty bands): 34 s on 16 vCPUs (AMD EPYC).", "Together these used 50 vCPU-minutes."]}}